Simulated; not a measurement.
{"formula": "CrNi2B4", "space_group": "Immm", "property": "magnetic ground state among collinear orders", "method": {"name": "r²SCAN", "program": "dft", "known_error": "On metals of V to Ni other than oxides and halides in our tests, it told rightly whether a magnet has a net moment or is an antiferromagnet in 82 of 96, made strong magnets' net moments 14% too large on average, and gave moments to 13 of 22 that have no magnetic order. Its competing phases and elements may have used any of our builds. Put on one zero, their energies agreed within 0.13 meV per atom in nine of ten, but about one magnetic run in fifty ended in another state."}, "notes": ["The moments are spins alone, and a site's is that within a sphere whose radius is about 0.4 of its atom's shortest bond.", "r²SCAN puts the magnetic metals Cr, Fe and Co too low in energy beside many of their compounds, so one that has been made can seem unstable, most of all where that element is among its competing phases.", "Plain r²SCAN's moments in the antiferromagnetic metals that we tested were about right where the measured ones are large, but 1 to 2 μB too high where those are about 2 μB or less. Plain r²SCAN also gives moments, small or large, to many metals that have no magnetic order."], "caution": "Some of these results are doubtful; see the notes after them.", "values": {"magnetic_order": "antiferromagnetic", "kind_of_order_is_decided_in_this_method": true, "net_moment_μB_per_formula_unit": 0.0, "site_moments_μB": {"Cr": [1.76, -1.76]}, "list_of_orders": [{"order": "the ground state's order (spins opposed in all of the Cr–Cr pairs at 2.96 Å, all at 3.01 Å and half at 6.53 Å)", "energy_meV_per_magnetic_atom": -23}, {"order": "spins opposed in half of the Cr–Cr pairs at 2.96 Å, all at 3.01 Å and half at 6.53 Å", "energy_meV_per_magnetic_atom": -6.5}, {"order": "parallel spins", "energy_meV_per_magnetic_atom": 0}, {"order": "spins opposed in none of the Cr–Cr pairs at 2.96 Å, all at 3.01 Å and half at 6.53 Å", "energy_meV_per_magnetic_atom": 7.7}]}, "structure": {"cell": {"a": 2.99, "b": 2.946, "c": 12.463}, "sites": [["Cr", "2a", 0, 0, 0], ["Ni", "4j", 0.5, 0, 0.3109], ["B", "4i", 0, 0, 0.4308], ["B", "4j", 0.5, 0, 0.1437]], "relaxed_in": "r²SCAN", "starting_structure": "a calculated one, made by putting other elements into a structure from the Materials Project or the Crystallography Open Database and relaxing it with the learned potential PET-OMat"}, "ground_state": {"method": "r²SCAN", "program": "dft", "energy_above_hull_meV_per_atom": 11}, "notes_on_the_results": {"notes": ["By their coarse meshes of k-points, the list's energies can be several meV off.", "Spins are opposed in all of the Cr–Cr pairs at 2.95 Å and in all at 2.99 Å. The spins form alternating (110) layers, 2.1 Å apart.", "This is the lowest state found from 12 collinear starts. The list's distances and energies, per Cr, are from rougher runs with fewer k-points, on the structure relaxed from parallel spins. With the two compared states relaxed and with the full k-points, this state lies 34 meV per Cr below parallel spins. The list leaves out further states, from +35 up."]}}